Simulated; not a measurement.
{"formula": "AlAs", "space_group": "F-43m", "property": "the optical frequencies, with the atoms that move in each", "method": {"name": "lattice dynamics at Γ, starting from the crystal as relaxed in rVV10", "program": "VASP 6.6.1", "run_in": "rVV10", "as_run": ["VASP calculated the vibrations at Γ from displacements in rVV10, for the relaxed crystal."], "in_general": "The harmonic frequencies at the zone centre of the primitive cell are calculated in the ground state's own method and magnetic order, for a metal or an insulator. They leave out the longitudinal shift, anharmonicity and the rest of the zone, so they can't show that a crystal is stable. Against 15 or more crystals' measurements, r²SCAN's and HSE06's highest frequency was typically 2 or 3% off, more if soft. Our DFT code gives the force constants, or VASP the forces on displaced atoms, from which our own scripts take them. The scripts impose the crystal's symmetry and the acoustic sum rule, and find the modes."}, "notes": ["VASP calculated the vibrations at Γ from displacements in rVV10, for the relaxed crystal."], "structure": {"cell": {"a": 5.754}, "sites": [["Al", "4a", 0, 0, 0], ["As", "4c", 0.25, 0.25, 0.25]], "relaxed_in": "rVV10", "starting_structure": "a measured one from the Crystallography Open Database"}, "values": {"lowest_optical_vibration_at_Γ_in_cm⁻¹": 341, "highest_vibration_at_Γ_without_the_longitudinal_shift_in_cm⁻¹": 341}, "notes_on_the_results": {"notes": ["Optical vibrations at Γ in cm⁻¹: 341 (×3). Its kinetic energy is 74% Al and 26% As. In a polar crystal these are the transverse frequencies.", "Each element's frequency in cm⁻¹, if one of its atoms moved in every primitive cell, all in step, with the other atoms held, as a root mean square over sites and directions: Al 292 and As 176. The root mean square of all the frequencies at Γ, with the three acoustic ones as zero, is 241 cm⁻¹."]}, "run_times": {"this_calculation": ["VASP, rVV10 forces in one displaced cell for Γ phonons, 2 runs (2 atoms, 7×7×7 k-mesh): 25 to 26 s each on 16 vCPUs (AMD EPYC)."]}}